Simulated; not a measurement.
{"series": "A molecule breaks one of a surface atom's bonds (the etchant: HF; the surface: α-cristobalite SiO₂(101) with 4.9 single silanols per nm²; the site: 1; the bond: to *NH (a back bond); the atom's end groups: F(CH₃)₂; the atom's bonds to the solid: 1; the added atom: Si through NH)", "what_changes": "the proton's relay", "about": "These values are gathered from the members' own records, and the series may have further members that aren't given here. A pair of members is compared in the methods that have both. The methods disagree on it if two put it in opposite orders, each by more than any stated margin, and it's otherwise too close to tell if one is within that margin. Signs are counted likewise. A percentage is null where the mean size is within the margin. Agreement between methods doesn't show that they're right.", "quantities": [{"quantity": "the barrier from the lowest earlier minimum on the surface to the saddle, in eV", "methods_and_checks": ["Plane-wave PAW DFT on slabs in VASP 6.6.1, with no zero-point terms. A learned potential proposed the structures, r²SCAN+rVV10 converged them, and any other method is a single point on those. Where 17 saddles from the same search were set against experiments, mostly for small molecules on silicon and metals, r²SCAN+rVV10's energy from the gas was off by 0.38 eV on average (70% of their mean size), and too low in 16. Against seven measured activation energies of eliminations from silanes, halodisilanes and germanes in the gas, r²SCAN+rVV10 with zero-point terms was off by 0.18 eV on average (8%), and missed our mark on the changes between like reactions (0.28 eV off, or about 100% of their mean size). On those molecules ωB97M-V (7%) and CCSD(T) (5%) met our marks. The highest step of one atom's removal didn't predict the measured activation energies of eight whole etches of Si and SiO₂, and missed our mark. Three of those, all by halogens or their atoms, had a stage for which no path to a stable product was found, and the other five were off by 0.8 eV on average (about 80%). These checks, and any counts of repeated searches, are from calculations in our DFT code, another code. The quickest 26 of 28 steps that were searched afresh in both codes had the same sort of outcome, though in one a search found only a part of the path. Their r²SCAN+rVV10 barriers and other energies differed by a mean 0.018 eV (under 2%), and by at most 0.05 eV but for two reaction energies (0.13 and 0.28 eV), whose searches probably found different products. The other 2 weren't compared. RPBE has no dispersion term, so can put a state that dispersion binds, as it does a large adsorbed molecule, far too high. The methods' agreement is therefore also counted without it. A value “on a cluster” is a hybrid's on the slab, corrected to the named method on a cluster that is cut from it, and so isn't independent of that hybrid's."], "members": [{"member": "H₂O", "note": "Its own record lists a doubt.", "r²SCAN+rVV10": 0.7, "CCSD(T) on a cluster": 0.89, "HSE06-D3(BJ)": 0.84, "rev-vdW-DF2": 0.73, "RPBE": 1.06, "ωB97M-V on a cluster": 0.77}, {"member": "NH₃", "note": "Its own record lists a doubt. In its adsorbed complex a proton is shared or has passed to a base.", "r²SCAN+rVV10": 0.63, "CCSD(T) on a cluster": 0.65, "HSE06-D3(BJ)": 0.72, "rev-vdW-DF2": 0.73, "RPBE": 0.8, "ωB97M-V on a cluster": 0.61}, {"member": "none", "r²SCAN+rVV10": 0.87, "HSE06-D3(BJ)": 0.95, "rev-vdW-DF2": 0.8, "RPBE": 0.96}], "agreement": {"margin": 0.03, "all methods but CCSD(T) on a cluster and RPBE and ωB97M-V on a cluster": {"on_each_member's_sign": {"agree": 3, "disagree": 0}, "on_each_pair's_order": {"agree": 2, "disagree": 0, "too_close_to_tell": 1}}, "all methods": {"on_each_member's_sign": {"agree": 3, "disagree": 0}, "on_each_pair's_order": {"agree": 1, "disagree": 1, "too_close_to_tell": 1}}, "HSE06-D3(BJ) against r²SCAN+rVV10": {"on_each_member's_sign": {"agree": 3, "disagree": 0}, "on_each_pair's_order": {"agree": 3, "disagree": 0}, "mean_difference": 0.103, "mean_absolute_difference_as_percent_of_the_mean_size": 14.1, "mean_absolute_difference_in_changes_between_members_as_percent_of_their_mean_size": 25.0}, "rev-vdW-DF2 against r²SCAN+rVV10": {"on_each_member's_sign": {"agree": 3, "disagree": 0}, "on_each_pair's_order": {"agree": 2, "disagree": 0, "too_close_to_tell": 1}, "mean_difference": 0.02, "mean_absolute_difference_as_percent_of_the_mean_size": 9.1, "mean_absolute_difference_in_changes_between_members_as_percent_of_their_mean_size": 70.8}, "RPBE against r²SCAN+rVV10": {"on_each_member's_sign": {"agree": 3, "disagree": 0}, "on_each_pair's_order": {"agree": 2, "disagree": 1}, "mean_difference": 0.207, "mean_absolute_difference_as_percent_of_the_mean_size": 28.2, "mean_absolute_difference_in_changes_between_members_as_percent_of_their_mean_size": 112.5}, "CCSD(T) on a cluster against r²SCAN+rVV10": {"on_each_member's_sign": {"agree": 2, "disagree": 0}, "on_each_pair's_order": {"agree": 1, "disagree": 0}, "mean_difference": 0.105, "mean_absolute_difference_as_percent_of_the_mean_size": 15.8, "mean_absolute_difference_in_changes_between_members_as_percent_of_their_mean_size": 242.9}, "ωB97M-V on a cluster against r²SCAN+rVV10": {"on_each_member's_sign": {"agree": 2, "disagree": 0}, "on_each_pair's_order": {"agree": 1, "disagree": 0}, "mean_difference": 0.025, "mean_absolute_difference_as_percent_of_the_mean_size": 6.8, "mean_absolute_difference_in_changes_between_members_as_percent_of_their_mean_size": 128.6}}}, {"quantity": "the largest rise on the whole way from the reactants to the products, any desorption included, in eV", "methods_and_checks": ["Plane-wave PAW DFT on slabs in VASP 6.6.1, with no zero-point terms. A learned potential proposed the structures, r²SCAN+rVV10 converged them, and any other method is a single point on those. Where 17 saddles from the same search were set against experiments, mostly for small molecules on silicon and metals, r²SCAN+rVV10's energy from the gas was off by 0.38 eV on average (70% of their mean size), and too low in 16. Against seven measured activation energies of eliminations from silanes, halodisilanes and germanes in the gas, r²SCAN+rVV10 with zero-point terms was off by 0.18 eV on average (8%), and missed our mark on the changes between like reactions (0.28 eV off, or about 100% of their mean size). On those molecules ωB97M-V (7%) and CCSD(T) (5%) met our marks. The highest step of one atom's removal didn't predict the measured activation energies of eight whole etches of Si and SiO₂, and missed our mark. Three of those, all by halogens or their atoms, had a stage for which no path to a stable product was found, and the other five were off by 0.8 eV on average (about 80%). These checks, and any counts of repeated searches, are from calculations in our DFT code, another code. The quickest 26 of 28 steps that were searched afresh in both codes had the same sort of outcome, though in one a search found only a part of the path. Their r²SCAN+rVV10 barriers and other energies differed by a mean 0.018 eV (under 2%), and by at most 0.05 eV but for two reaction energies (0.13 and 0.28 eV), whose searches probably found different products. The other 2 weren't compared. RPBE has no dispersion term, so can put a state that dispersion binds, as it does a large adsorbed molecule, far too high. The methods' agreement is therefore also counted without it. A value “on a cluster” is a hybrid's on the slab, corrected to the named method on a cluster that is cut from it, and so isn't independent of that hybrid's."], "members": [{"member": "H₂O", "note": "Its own record lists a doubt. It includes the relay's own desorption.", "r²SCAN+rVV10": 0.96, "CCSD(T) on a cluster": 0.91, "HSE06-D3(BJ)": 0.95, "rev-vdW-DF2": 0.82, "RPBE": 1.06, "ωB97M-V on a cluster": 0.95}, {"member": "NH₃", "note": "Its own record lists a doubt. In its adsorbed complex a proton is shared or has passed to a base. It includes the relay's own desorption.", "r²SCAN+rVV10": 1.08, "CCSD(T) on a cluster": 0.9, "HSE06-D3(BJ)": 1.13, "rev-vdW-DF2": 1.07, "RPBE": 0.8, "ωB97M-V on a cluster": 0.99}, {"member": "none", "r²SCAN+rVV10": 0.87, "HSE06-D3(BJ)": 0.95, "rev-vdW-DF2": 0.8, "RPBE": 0.96}], "agreement": {"margin": 0.03, "all methods but CCSD(T) on a cluster and RPBE and ωB97M-V on a cluster": {"on_each_member's_sign": {"agree": 3, "disagree": 0}, "on_each_pair's_order": {"agree": 2, "disagree": 0, "too_close_to_tell": 1}}, "all methods": {"on_each_member's_sign": {"agree": 3, "disagree": 0}, "on_each_pair's_order": {"agree": 0, "disagree": 2, "too_close_to_tell": 1}}, "HSE06-D3(BJ) against r²SCAN+rVV10": {"on_each_member's_sign": {"agree": 3, "disagree": 0}, "on_each_pair's_order": {"agree": 2, "disagree": 0, "too_close_to_tell": 1}, "mean_difference": 0.04, "mean_absolute_difference_as_percent_of_the_mean_size": 4.8, "mean_absolute_difference_in_changes_between_members_as_percent_of_their_mean_size": 42.9}, "rev-vdW-DF2 against r²SCAN+rVV10": {"on_each_member's_sign": {"agree": 3, "disagree": 0}, "on_each_pair's_order": {"agree": 2, "disagree": 0, "too_close_to_tell": 1}, "mean_difference": -0.0733, "mean_absolute_difference_as_percent_of_the_mean_size": 7.6, "mean_absolute_difference_in_changes_between_members_as_percent_of_their_mean_size": 61.9}, "RPBE against r²SCAN+rVV10": {"on_each_member's_sign": {"agree": 3, "disagree": 0}, "on_each_pair's_order": {"agree": 1, "disagree": 2}, "mean_difference": -0.03, "mean_absolute_difference_as_percent_of_the_mean_size": 16.2, "mean_absolute_difference_in_changes_between_members_as_percent_of_their_mean_size": 181.0}, "CCSD(T) on a cluster against r²SCAN+rVV10": {"on_each_member's_sign": {"agree": 2, "disagree": 0}, "on_each_pair's_order": {"agree": 0, "disagree": 0, "too_close_to_tell": 1}, "mean_difference": -0.115, "mean_absolute_difference_as_percent_of_the_mean_size": 11.3, "mean_absolute_difference_in_changes_between_members_as_percent_of_their_mean_size": 108.3}, "ωB97M-V on a cluster against r²SCAN+rVV10": {"on_each_member's_sign": {"agree": 2, "disagree": 0}, "on_each_pair's_order": {"agree": 1, "disagree": 0}, "mean_difference": -0.05, "mean_absolute_difference_as_percent_of_the_mean_size": 4.9, "mean_absolute_difference_in_changes_between_members_as_percent_of_their_mean_size": 66.7}}}, {"quantity": "the saddle's energy from the gas, in eV", "methods_and_checks": ["Plane-wave PAW DFT on slabs in VASP 6.6.1, with no zero-point terms. A learned potential proposed the structures, r²SCAN+rVV10 converged them, and any other method is a single point on those. Where 17 saddles from the same search were set against experiments, mostly for small molecules on silicon and metals, r²SCAN+rVV10's energy from the gas was off by 0.38 eV on average (70% of their mean size), and too low in 16. Against seven measured activation energies of eliminations from silanes, halodisilanes and germanes in the gas, r²SCAN+rVV10 with zero-point terms was off by 0.18 eV on average (8%), and missed our mark on the changes between like reactions (0.28 eV off, or about 100% of their mean size). On those molecules ωB97M-V (7%) and CCSD(T) (5%) met our marks. The highest step of one atom's removal didn't predict the measured activation energies of eight whole etches of Si and SiO₂, and missed our mark. Three of those, all by halogens or their atoms, had a stage for which no path to a stable product was found, and the other five were off by 0.8 eV on average (about 80%). These checks, and any counts of repeated searches, are from calculations in our DFT code, another code. The quickest 26 of 28 steps that were searched afresh in both codes had the same sort of outcome, though in one a search found only a part of the path. Their r²SCAN+rVV10 barriers and other energies differed by a mean 0.018 eV (under 2%), and by at most 0.05 eV but for two reaction energies (0.13 and 0.28 eV), whose searches probably found different products. The other 2 weren't compared. RPBE has no dispersion term, so can put a state that dispersion binds, as it does a large adsorbed molecule, far too high. The methods' agreement is therefore also counted without it. A value “on a cluster” is a hybrid's on the slab, corrected to the named method on a cluster that is cut from it, and so isn't independent of that hybrid's."], "members": [{"member": "H₂O", "note": "Its own record lists a doubt.", "r²SCAN+rVV10": -0.7, "CCSD(T) on a cluster": -0.3, "HSE06-D3(BJ)": -0.49, "rev-vdW-DF2": -0.62, "RPBE": 0.24, "ωB97M-V on a cluster": -0.47}, {"member": "NH₃", "note": "Its own record lists a doubt. In its adsorbed complex a proton is shared or has passed to a base.", "r²SCAN+rVV10": -1.05, "CCSD(T) on a cluster": -0.75, "HSE06-D3(BJ)": -0.86, "rev-vdW-DF2": -0.92, "RPBE": -0.11, "ωB97M-V on a cluster": -0.88}, {"member": "none", "r²SCAN+rVV10": 0.17, "CCSD(T) on a cluster": 0.44, "HSE06-D3(BJ)": 0.29, "rev-vdW-DF2": 0.15, "RPBE": 0.52, "ωB97M-V on a cluster": 0.31}], "agreement": {"margin": 0.03, "all methods but CCSD(T) on a cluster and RPBE and ωB97M-V on a cluster": {"on_each_member's_sign": {"agree": 3, "disagree": 0}, "on_each_pair's_order": {"agree": 3, "disagree": 0}}, "all methods": {"on_each_member's_sign": {"agree": 2, "disagree": 1}, "on_each_pair's_order": {"agree": 3, "disagree": 0}}, "HSE06-D3(BJ) against r²SCAN+rVV10": {"on_each_member's_sign": {"agree": 3, "disagree": 0}, "on_each_pair's_order": {"agree": 3, "disagree": 0}, "mean_difference": 0.173, "mean_absolute_difference_as_percent_of_the_mean_size": 27.1, "mean_absolute_difference_in_changes_between_members_as_percent_of_their_mean_size": 7.4}, "rev-vdW-DF2 against r²SCAN+rVV10": {"on_each_member's_sign": {"agree": 3, "disagree": 0}, "on_each_pair's_order": {"agree": 3, "disagree": 0}, "mean_difference": 0.0633, "mean_absolute_difference_as_percent_of_the_mean_size": 12.0, "mean_absolute_difference_in_changes_between_members_as_percent_of_their_mean_size": 12.3}, "CCSD(T) on a cluster against r²SCAN+rVV10": {"on_each_member's_sign": {"agree": 3, "disagree": 0}, "on_each_pair's_order": {"agree": 3, "disagree": 0}, "mean_difference": 0.323, "mean_absolute_difference_as_percent_of_the_mean_size": 50.5, "mean_absolute_difference_in_changes_between_members_as_percent_of_their_mean_size": 10.7}, "RPBE against r²SCAN+rVV10": {"on_each_member's_sign": {"agree": 2, "disagree": 1}, "on_each_pair's_order": {"agree": 3, "disagree": 0}, "mean_difference": 0.743, "mean_absolute_difference_as_percent_of_the_mean_size": 116.1, "mean_absolute_difference_in_changes_between_members_as_percent_of_their_mean_size": 48.4}, "ωB97M-V on a cluster against r²SCAN+rVV10": {"on_each_member's_sign": {"agree": 3, "disagree": 0}, "on_each_pair's_order": {"agree": 3, "disagree": 0}, "mean_difference": 0.18, "mean_absolute_difference_as_percent_of_the_mean_size": 28.1, "mean_absolute_difference_in_changes_between_members_as_percent_of_their_mean_size": 7.4}}}, {"quantity": "the adsorption energy, in eV", "methods_and_checks": ["Plane-wave PAW DFT on slabs in VASP 6.6.1, with no zero-point terms. A learned potential proposed the structures, r²SCAN+rVV10 converged them, and any other method is a single point on those. Where 17 saddles from the same search were set against experiments, mostly for small molecules on silicon and metals, r²SCAN+rVV10's energy from the gas was off by 0.38 eV on average (70% of their mean size), and too low in 16. Against seven measured activation energies of eliminations from silanes, halodisilanes and germanes in the gas, r²SCAN+rVV10 with zero-point terms was off by 0.18 eV on average (8%), and missed our mark on the changes between like reactions (0.28 eV off, or about 100% of their mean size). On those molecules ωB97M-V (7%) and CCSD(T) (5%) met our marks. The highest step of one atom's removal didn't predict the measured activation energies of eight whole etches of Si and SiO₂, and missed our mark. Three of those, all by halogens or their atoms, had a stage for which no path to a stable product was found, and the other five were off by 0.8 eV on average (about 80%). These checks, and any counts of repeated searches, are from calculations in our DFT code, another code. The quickest 26 of 28 steps that were searched afresh in both codes had the same sort of outcome, though in one a search found only a part of the path. Their r²SCAN+rVV10 barriers and other energies differed by a mean 0.018 eV (under 2%), and by at most 0.05 eV but for two reaction energies (0.13 and 0.28 eV), whose searches probably found different products. The other 2 weren't compared. RPBE has no dispersion term, so can put a state that dispersion binds, as it does a large adsorbed molecule, far too high. The methods' agreement is therefore also counted without it. A value “on a cluster” is a hybrid's on the slab, corrected to the named method on a cluster that is cut from it, and so isn't independent of that hybrid's."], "members": [{"member": "H₂O", "note": "Its own record lists a doubt.", "r²SCAN+rVV10": -1.41, "CCSD(T) on a cluster": -1.19, "HSE06-D3(BJ)": -1.33, "rev-vdW-DF2": -1.35, "RPBE": -0.82, "ωB97M-V on a cluster": -1.24}, {"member": "NH₃", "note": "Its own record lists a doubt. In its adsorbed complex a proton is shared or has passed to a base.", "r²SCAN+rVV10": -1.68, "CCSD(T) on a cluster": -1.4, "HSE06-D3(BJ)": -1.58, "rev-vdW-DF2": -1.65, "RPBE": -0.92, "ωB97M-V on a cluster": -1.48}, {"member": "none", "r²SCAN+rVV10": -0.7, "HSE06-D3(BJ)": -0.65, "rev-vdW-DF2": -0.65, "RPBE": -0.44}], "agreement": {"margin": 0.03, "all methods but CCSD(T) on a cluster and RPBE and ωB97M-V on a cluster": {"on_each_member's_sign": {"agree": 3, "disagree": 0}, "on_each_pair's_order": {"agree": 3, "disagree": 0}}, "all methods": {"on_each_member's_sign": {"agree": 3, "disagree": 0}, "on_each_pair's_order": {"agree": 3, "disagree": 0}}, "HSE06-D3(BJ) against r²SCAN+rVV10": {"on_each_member's_sign": {"agree": 3, "disagree": 0}, "on_each_pair's_order": {"agree": 3, "disagree": 0}, "mean_difference": 0.0767, "mean_absolute_difference_as_percent_of_the_mean_size": 6.1, "mean_absolute_difference_in_changes_between_members_as_percent_of_their_mean_size": 5.1}, "rev-vdW-DF2 against r²SCAN+rVV10": {"on_each_member's_sign": {"agree": 3, "disagree": 0}, "on_each_pair's_order": {"agree": 3, "disagree": 0}, "mean_difference": 0.0467, "mean_absolute_difference_as_percent_of_the_mean_size": 3.7, "mean_absolute_difference_in_changes_between_members_as_percent_of_their_mean_size": 3.1}, "RPBE against r²SCAN+rVV10": {"on_each_member's_sign": {"agree": 3, "disagree": 0}, "on_each_pair's_order": {"agree": 3, "disagree": 0}, "mean_difference": 0.537, "mean_absolute_difference_as_percent_of_the_mean_size": 42.5, "mean_absolute_difference_in_changes_between_members_as_percent_of_their_mean_size": 51.0}, "CCSD(T) on a cluster against r²SCAN+rVV10": {"on_each_member's_sign": {"agree": 2, "disagree": 0}, "on_each_pair's_order": {"agree": 1, "disagree": 0}, "mean_difference": 0.25, "mean_absolute_difference_as_percent_of_the_mean_size": 16.2, "mean_absolute_difference_in_changes_between_members_as_percent_of_their_mean_size": 22.2}, "ωB97M-V on a cluster against r²SCAN+rVV10": {"on_each_member's_sign": {"agree": 2, "disagree": 0}, "on_each_pair's_order": {"agree": 1, "disagree": 0}, "mean_difference": 0.185, "mean_absolute_difference_as_percent_of_the_mean_size": 12.0, "mean_absolute_difference_in_changes_between_members_as_percent_of_their_mean_size": 11.1}}}, {"quantity": "the reaction energy, in eV", "methods_and_checks": ["Plane-wave PAW DFT on slabs in VASP 6.6.1, with no zero-point terms. A learned potential proposed the structures, r²SCAN+rVV10 converged them, and any other method is a single point on those. Where 17 saddles from the same search were set against experiments, mostly for small molecules on silicon and metals, r²SCAN+rVV10's energy from the gas was off by 0.38 eV on average (70% of their mean size), and too low in 16. Against seven measured activation energies of eliminations from silanes, halodisilanes and germanes in the gas, r²SCAN+rVV10 with zero-point terms was off by 0.18 eV on average (8%), and missed our mark on the changes between like reactions (0.28 eV off, or about 100% of their mean size). On those molecules ωB97M-V (7%) and CCSD(T) (5%) met our marks. The highest step of one atom's removal didn't predict the measured activation energies of eight whole etches of Si and SiO₂, and missed our mark. Three of those, all by halogens or their atoms, had a stage for which no path to a stable product was found, and the other five were off by 0.8 eV on average (about 80%). These checks, and any counts of repeated searches, are from calculations in our DFT code, another code. The quickest 26 of 28 steps that were searched afresh in both codes had the same sort of outcome, though in one a search found only a part of the path. Their r²SCAN+rVV10 barriers and other energies differed by a mean 0.018 eV (under 2%), and by at most 0.05 eV but for two reaction energies (0.13 and 0.28 eV), whose searches probably found different products. The other 2 weren't compared. RPBE has no dispersion term, so can put a state that dispersion binds, as it does a large adsorbed molecule, far too high. The methods' agreement is therefore also counted without it. A value “on a cluster” is a hybrid's on the slab, corrected to the named method on a cluster that is cut from it, and so isn't independent of that hybrid's. A relay comes back unchanged, so it can't change this energy. Any differences here only show which forms of the surface and the product each case's search found."], "members": [{"member": "H₂O", "note": "Its own record lists a doubt.", "r²SCAN+rVV10": -0.59, "CCSD(T) on a cluster": -0.49, "HSE06-D3(BJ)": -0.44, "rev-vdW-DF2": -0.57, "RPBE": -0.94, "ωB97M-V on a cluster": -0.49}, {"member": "NH₃", "note": "Its own record lists a doubt. In its adsorbed complex a proton is shared or has passed to a base.", "r²SCAN+rVV10": -0.6, "CCSD(T) on a cluster": -0.5, "HSE06-D3(BJ)": -0.45, "rev-vdW-DF2": -0.57, "RPBE": -0.94, "ωB97M-V on a cluster": -0.49}, {"member": "none", "r²SCAN+rVV10": -0.6, "CCSD(T) on a cluster": -0.5, "HSE06-D3(BJ)": -0.45, "rev-vdW-DF2": -0.57, "RPBE": -0.94, "ωB97M-V on a cluster": -0.49}], "agreement": {"margin": 0.03, "all methods but CCSD(T) on a cluster and RPBE and ωB97M-V on a cluster": {"on_each_member's_sign": {"agree": 3, "disagree": 0}, "on_each_pair's_order": {"agree": 0, "disagree": 0, "too_close_to_tell": 3}}, "all methods": {"on_each_member's_sign": {"agree": 3, "disagree": 0}, "on_each_pair's_order": {"agree": 0, "disagree": 0, "too_close_to_tell": 3}}, "HSE06-D3(BJ) against r²SCAN+rVV10": {"on_each_member's_sign": {"agree": 3, "disagree": 0}, "on_each_pair's_order": {"agree": 0, "disagree": 0, "too_close_to_tell": 3}, "mean_difference": 0.15, "mean_absolute_difference_as_percent_of_the_mean_size": 25.1, "mean_absolute_difference_in_changes_between_members_as_percent_of_their_mean_size": null}, "rev-vdW-DF2 against r²SCAN+rVV10": {"on_each_member's_sign": {"agree": 3, "disagree": 0}, "on_each_pair's_order": {"agree": 0, "disagree": 0, "too_close_to_tell": 3}, "mean_difference": 0.0267, "mean_absolute_difference_as_percent_of_the_mean_size": 4.5, "mean_absolute_difference_in_changes_between_members_as_percent_of_their_mean_size": null}, "CCSD(T) on a cluster against r²SCAN+rVV10": {"on_each_member's_sign": {"agree": 3, "disagree": 0}, "on_each_pair's_order": {"agree": 0, "disagree": 0, "too_close_to_tell": 3}, "mean_difference": 0.1, "mean_absolute_difference_as_percent_of_the_mean_size": 16.8, "mean_absolute_difference_in_changes_between_members_as_percent_of_their_mean_size": null}, "RPBE against r²SCAN+rVV10": {"on_each_member's_sign": {"agree": 3, "disagree": 0}, "on_each_pair's_order": {"agree": 0, "disagree": 0, "too_close_to_tell": 3}, "mean_difference": -0.343, "mean_absolute_difference_as_percent_of_the_mean_size": 57.5, "mean_absolute_difference_in_changes_between_members_as_percent_of_their_mean_size": null}, "ωB97M-V on a cluster against r²SCAN+rVV10": {"on_each_member's_sign": {"agree": 3, "disagree": 0}, "on_each_pair's_order": {"agree": 0, "disagree": 0, "too_close_to_tell": 3}, "mean_difference": 0.107, "mean_absolute_difference_as_percent_of_the_mean_size": 17.9, "mean_absolute_difference_in_changes_between_members_as_percent_of_their_mean_size": null}}}]}